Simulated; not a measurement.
{"formula": "NaLa2PtO6", "space_group": "P2_1/c", "property": "magnetic ground state among collinear orders", "method": {"name": "r²SCAN", "program": "dft", "known_error": "On oxides and halides that come out as metals without a U in our tests, it told rightly whether a magnet has a net moment or is an antiferromagnet in 25 of 44, and gave moments to 32 of 38 that have no magnetic order. Its competing phases and elements may have used any of our builds. Put on one zero, their energies agreed within 0.13 meV per atom in nine of ten, but about one magnetic run in fifty ended in another state."}, "notes": ["The moments are spins alone, and a site's is that within a sphere whose radius is about 0.4 of its atom's shortest bond.", "A label such as O1 counts that element's sites, in the structure's order.", "The values with spin–orbit coupling rest on a further run, with no atom moved and the spins started along c. All the others leave it out.", "Without a U, r²SCAN can turn an insulating oxide or halide with moments into a metal.", "The magnetic orders were compared without spin–orbit coupling, which is strong on Pt, and can change which is lowest.", "r²SCAN can give a metal moments that are too large, or that the real one lacks, and can choose the wrong order."], "caution": "Some of these results are doubtful; see the notes after them.", "values": {"magnetic_order": "ferromagnetic", "kind_of_order_is_decided_in_this_method": false, "net_moment_μB_per_formula_unit": 1.0, "magnetisation_T": 0.087, "site_moments_μB": {"Pt": 0.32, "O1": 0.07, "O2": 0.11, "O3": 0.09}, "spin_polarisation_at_fermi_level_percent": -95, "whole_band_gap_of_the_insulating_spin_eV": 3.05, "with_spin_orbit": {"sizes_of_spin_moments_μB": {"Pt": 0.22}, "net_spin_moment_μB_per_formula_unit": 0.66}, "without_it_on_the_same_k_points": {"sizes_of_spin_moments_μB": {"Pt": 0.32}, "net_spin_moment_μB_per_formula_unit": 1.0}, "list_of_orders": [{"order": "parallel spins", "energy_meV_per_magnetic_atom": 0}, {"order": "spins opposed in all of the Pt–Pt pairs at 5.60 Å and all at 5.70 Å", "energy_meV_per_magnetic_atom": 1.8}, {"order": "spins opposed in all of the Pt–Pt pairs at 5.60 Å and half at 5.70 Å", "energy_meV_per_magnetic_atom": 4.5}, {"order": "spins opposed in none of the Pt–Pt pairs at 5.60 Å and half at 5.70 Å", "energy_meV_per_magnetic_atom": 5.8}]}, "structure": {"cell": {"a": 5.6, "b": 5.97, "c": 9.722, "beta": 124.45}, "sites": [["Na", "2a", 0, 0, 0], ["La", "4e", 0.2293, 0.0678, 0.7474], ["Pt", "2d", 0.5, 0, 0.5], ["O", "4e", 0.1552, 0.178, 0.4483], ["O", "4e", 0.2761, 0.7177, 0.4433], ["O", "4e", 0.3687, 0.039, 0.2656]], "relaxed_in": "r²SCAN", "starting_structure": "a calculated one from the Alexandria database"}, "ground_state": {"method": "r²SCAN", "program": "dft", "energy_above_hull_meV_per_atom": 2}, "notes_on_the_results": {"notes": ["By their coarse meshes of k-points, the list's energies can be several meV off.", "The polarisation is averaged over about 0.1 eV, and is negative since it favours the minority spin.", "The magnetic order is undecided, since the lowest states are too close to rank with confidence. One of them has opposed spins and no net moment, and the values are for another.", "This is the lowest state found from ten collinear starts. The list's distances and energies, per Pt, are from rougher runs with fewer k-points, on the structure relaxed from parallel spins. With the full k-points, and relaxed only where that promised a gain, the best other state lies 2.0 meV per Pt higher. The list leaves out further states, from +7.1 up.", "It is a half-metal, with its gap in the majority spin. The polarisation's average reaches an edge of that gap, so the polarisation isn't a half-metal's 100% in the other spin, and the crystal may only be near one."]}}